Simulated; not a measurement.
{"formula": "Ce2Zn6Ge3", "space_group": "P-62m", "property": "vacancy", "of": {"defect": "Zn vacancy", "charge": 0}, "method": {"name": "r²SCAN supercell, relaxed in a fixed cell", "program": "dft", "known_error": "In 25 pure metals the vacancy's energy was 0.3 eV from the measured one on average and up to 1.1 eV off; no alloy or metallic compound was checked, and of magnetic compounds only two oxides, whose O vacancies were 0.3 and 0.9 eV too high."}, "notes": ["An element's sites are numbered in the order in which the structure lists them.", "The remaining notes are on the crystal's structure and ground state.", "r²SCAN leaves the 4f electron of trivalent Ce at the Fermi level, which can make an insulator a metal. A partly filled 4f shell has several states in r²SCAN, and a calculation can end in one that is up to 0.1 eV per atom above the lowest.", "r²SCAN can give a metal moments that are too large, or that the real one lacks, and can choose the wrong order."], "caution": "Some of these results are doubtful; see the notes after them.", "structure": {"cell": {"a": 7.628, "c": 4.102}, "sites": [["Ce", "2c", "1/3", "2/3", 0], ["Zn", "3f", 0.1884, 0, 0], ["Zn", "3g", 0.7127, 0, 0.5], ["Ge", "3g", 0.3802, 0, 0.5]], "relaxed_in": "r²SCAN", "starting_structure": "a measured one from the Crystallography Open Database"}, "values": {"formation_energy_with_its_atom_put_in_its_element_eV": null, "element_as": null, "change_of_net_moment_muB": null}, "ground_state": {"method": "r²SCAN", "program": "dft", "energy_above_hull_meV_per_atom": 0, "magnetic_order": "antiferromagnetic", "kind_of_order_is_decided_in_this_method": false}, "notes_on_the_results": {"notes": ["Those differ slightly, which adds to the error of any difference between the runs, and can by itself fail a check.", "Its energy isn't settled. The relaxation of its likeliest form didn't finish, and that may lie lower than the rest. In a supercell of 88 atoms that repeats every 11.2 Å, the calculation gave 0.41 eV for the vacancy on Zn2, against hcp Zn (space group P6_3/mmc). A lone vacancy's energy in this crystal may be very different, so nothing here counts as a value. A learned potential (PET-OMat) gave DFT its first guess.", "The remaining notes are on the crystal's structure and ground state.", "The magnetic order is undecided, since the states that were compared may fill their orbitals differently.", "In its magnetic order, a distortion strains the crystal by up to 0.2%, which is averaged out in the structure that is given."]}, "run_times": {"this_property": ["The learned potential PET-OMat, relaxations of a supercell with a vacancy (87 atoms, 4 defect positions): 79 s on 16 vCPUs (AMD EPYC).", "r²SCAN relaxation in a fixed cell, with its SCF unconverged, 3 runs (87 atoms, 8 k-points, spin-polarised): 53 min to 2.5 h each on 16 vCPUs (Intel Xeon), summing to 4.5 h.", "r²SCAN relaxation in a fixed cell, unfinished, 3 runs (87 atoms, 8 k-points, spin-polarised): 5.0 h each on 32 vCPUs (Intel Xeon), summing to 15 h.", "r²SCAN relaxation in a fixed cell, 2 runs (8 k-points, spin-polarised, 4 steps): 5.4 min (88 atoms) and 16 min (87 atoms) on 16 vCPUs.", "r²SCAN single point (22 atoms, 384 k-points, spin-polarised): 14 min on 16 vCPUs (Intel Xeon).", "r²SCAN single point (22 atoms, 32 k-points, spin-polarised): 7.7 min on 4 vCPUs (Intel Xeon).", "r²SCAN single point (87 atoms, 8 k-points, spin-polarised): 6.8 min on 16 vCPUs (Intel Xeon).", "r²SCAN single point (87 atoms, 96 k-points, spin-polarised): 77 min on 32 vCPUs (Intel Xeon).", "Together these used 605 vCPU-hours.", "Its runs, timed or not, include those on the perfect crystal, but not any shared ones behind its element's energy."]}}